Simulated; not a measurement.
{"material": "amorphous Si₈₀B₂₀ oxynitride with 69% N", "nominal_atomic_percent": {"B": 8.29, "N": 40.4, "O": 18.15, "Si": 33.16}, "how_its_cells_were_made": "The learned potential PET-MAD-S 1.6 cooled 6 melts of about 99 atoms (starting temperature 3900 to 4300 K) at 110 to 120 K/ps, with its pressure corrected to DFT's, to 45% of their starting temperature, and then to 300 K in a few ps. VASP, in r²SCAN+rVV10 without spin, then relaxed each glass's atoms and volume at 0 K. Springs kept the hot anions from pairing. So fast a quench leaves more disorder than a real glass has, and the composition may really crystallise or unmix.", "caution": "Some of these results are doubtful; see the notes after them.", "cells": 6, "density": {"method": "The volume that VASP's r²SCAN+rVV10 gave after the learned potential's quench.", "known_error": "It was 4% from the measured density (root mean square) in 45 oxide glasses and dense films.", "g_per_cm3": 2.79}, "thermal_conductivity": {"method": "Calculated by the harmonic theory of Allen and Feldman, in r²SCAN+rVV10 without spin, by our plane-wave PAW DFT code. That relaxed each cell's atoms again at its volume, to 0.003 eV/Å, and found its force constants by perturbation theory, at 500 eV and Γ. They were interpolated to 4×4×4 wavevectors, with the long-ranged forces of the Born charges. A mode's diffusivity sums its couplings to the others by the heat flux, and we gave that sum's delta function a Gaussian's standard deviation of 1.9 meV, which is four spacings of the lower half of the modes. The modes have Bose–Einstein statistics, and the structure is frozen at every temperature. Anharmonicity, the long free paths of sound waves, any electrons' heat and a film's interfaces are left out.", "known_error": "It usually reads low, and it failed its check on films. For about 55 bulk oxide glasses at room temperature, it gave a median 0.8 of the measured value, and 0.65 to 1.1 for eight in ten. About a quarter of those were measured as diffusivities, which we multiplied by our own heat capacities. For 19 oxide and nitride films the median was 0.8 too, but that range was 0.5 to 1.6, and it predicted the changes between one laboratory's films no better than assuming none. In–Zn and In–Ga–Zn oxides read 0.45 to 0.75, and no oxide of Hf or Zr could be checked. Other temperatures are nearly unchecked, and the cold values can be much lower still, as Si₃N₄'s was at 100 K.", "numerical_tests": "In tests on three to fourteen oxide cells each, other k-points, a higher cutoff or HSE06 moved the value at 300 K by under 2%. Twice the atoms moved Al₂O₃'s by 2%, and SiO₂'s by −1 ± 8%. VASP's force constants, with our own sum, agreed within 3% in two cells.", "cautions": ["Some of these results are doubtful; see the notes after them."], "at_300_k_w_per_m_k": 1.19, "its_standard_error_over_the_cells": 0.01, "by_cell_at_300_k_w_per_m_k": {"1": 1.17, "2": 1.24, "3": 1.2, "4": 1.18, "5": 1.16, "6": 1.21}, "thermal_diffusivity_at_300_k_mm2_per_s": 0.599, "by_temperature_w_per_m_k": {"100 K": 0.443, "150 K": 0.708, "200 K": 0.915, "250 K": 1.07, "300 K": 1.19, "400 K": 1.36, "500 K": 1.47, "600 K": 1.53}, "notes_on_the_results": {"cautions": ["In cells 2, 3, 4, 5 and 6, halving or doubling the Gaussian changes the value at 100 K by 11 to 16%."]}}, "minimum_thermal_conductivity": {"method": "Cahill and Pohl's formula, for comparison, with the speeds of sound from Voigt's averages of VASP's r²SCAN+rVV10 elastic constants. For those a learned potential proposed how the ions follow a strain.", "known_error": "For about 75 oxides and nitrides, the value at 300 K was a median 1.0 times the measured one, and 0.7 to 1.6 for eight in ten. Such cells' Young's moduli average about a fifth under the measured ones, so the speeds are probably a tenth low.", "longitudinal_and_transverse_speeds_km_per_s": [9.01, 5.24], "at_300_k_w_per_m_k": 1.5, "at_high_temperature_w_per_m_k": 2.2}, "thermodynamics": {"method": "Our harmonic sums over the same r²SCAN+rVV10 modes of our DFT code, at constant volume.", "known_error": "They weren't checked against measurements. They leave out anharmonicity, expansion, the glass transition and the configurational entropy.", "heat_capacity_j_per_g_k": {"100 K": 0.183, "150 K": 0.336, "200 K": 0.479, "250 K": 0.606, "300 K": 0.716, "400 K": 0.885, "500 K": 1.0, "600 K": 1.08}, "vibrational_entropy_at_300_k_j_per_k_and_mole_of_atoms": 10.3, "zero_point_energy_mev_per_atom": 115.0}, "vibrations": {"method": "Our sums over the same harmonic r²SCAN+rVV10 modes and Allen–Feldman diffusivities of our DFT code, with the cells pooled. A participation ratio is 1 where all atoms share a mode's energy equally.", "known_error": "They weren't checked against measurements. In four cells of various glasses, VASP's wavenumbers agreed within about 5 cm⁻¹ (root mean square). So small a cell describes the lowest band poorly, and overstates a localised mode's participation ratio.", "columns": ["per cent of the modes", "their mean diffusivity in mm²/s", "per cent of the conductivity at 300 K", "their mean participation ratio at Γ", "per cent of the infrared intensity at Γ, by the Born charges of every cell"], "by_wavenumber_per_cm": {"0 to 100": [1.3, 1.842, 7.6, 0.2, 0.1], "100 to 200": [7.9, 0.884, 20.7, 0.44, 0.3], "200 to 300": [10.9, 0.737, 22.1, 0.46, 0.9], "300 to 400": [12.2, 0.644, 19.4, 0.48, 2.5], "400 to 500": [11.5, 0.526, 12.9, 0.47, 5.7], "500 to 600": [7.8, 0.443, 6.2, 0.43, 4.4], "600 to 700": [8.3, 0.35, 4.2, 0.36, 5.0], "700 to 800": [8.6, 0.272, 2.8, 0.34, 12.2], "800 to 900": [8.1, 0.229, 1.7, 0.28, 16.9], "900 to 1000": [7.4, 0.208, 1.1, 0.21, 18.2], "1000 to 1100": [6.4, 0.229, 0.8, 0.19, 12.6], "1100 to 1200": [4.5, 0.21, 0.4, 0.13, 8.7], "1200 to 1300": [2.7, 0.191, 0.1, 0.1, 5.6], "1300 to 1400": [1.6, 0.151, 0.0, 0.05, 4.8], "1400 to 1500": [0.4, 0.07, 0.0, 0.03, 0.8], "1500 to 1600": [0.1, 0.013, 0.0, 0.03, 0.3], "1600 to 1700": [0.1, 0.071, 0.0, 0.02, 0.4], "1800 to 1900": [0.1, 0.024, 0.0, 0.02, 0.4], "1900 to 2000": [0.1, 0.022, 0.0, 0.02, 0.3]}}, "dielectric_response": {"method": "Perturbation theory in r²SCAN+rVV10 by our DFT code, on a shifted 2×2×2 mesh, with the ions' part from the harmonic modes at Γ. One soft mode can dominate that part in a cell, so these are medians over every cell.", "known_error": "These weren't themselves checked against measurements. In 356 oxide cells both constants were a median 2% above those of a method in VASP, whose static constant erred by about 25% against measured oxides. That one was 1.6 to 1.8 times too high for five of nine films with much La or Zr, and only 0.4 to 0.6 of the four highest measured constants, those of Nb₂O₅, SrTa₂O₆, LaLuO₃ and a bismuth borate.", "electronic_dielectric_constant": 3.48, "static_dielectric_constant": 6.82, "mean_born_charges_e": {"B": 2.12, "N": -2.26, "O": -1.88, "Si": 3.27}}, "notes_on_the_results": {"caution": ["In these cells, as last relaxed in r²SCAN+rVV10 by our DFT code, boron has only two neighbours within 2 Å at 3 of 49 sites. The learned potential's fast quench often leaves such atoms, which a real glass needn't have. In r²SCAN+rVV10, cells with them typically have a harmonic mode at 1,800 to 2,100 cm⁻¹, which cells without them lack."]}, "run_times": ["r²SCAN+rVV10 relaxation, perturbation theory with a field and Allen–Feldman sums in our DFT code, 6 runs (99 to 101 atoms): 335 to 353 s each on 16 vCPUs (AMD EPYC)."]}